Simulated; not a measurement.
{"formula": "La2IrO5", "space_group": "I4/m", "property": "electric field gradients and quadrupole couplings", "method": {"name": "r²SCAN", "program": "our DFT code", "known_error": "In our tests on 74 crystals, none a known magnet or with a U, 83 quadrupole couplings lay typically 10% from the measured ones, but small ones can be far off, and in four salts with nearly degenerate d orbitals Fe's Mössbauer splittings were mostly 1.6 to 3 times too large."}, "notes": ["The gradients are for atoms at rest. Vzz is the tensor's principal value of largest size. A coupling is the size of eQVzz/h, for the isotope's tabulated quadrupole moment Q (Stone, IAEA, INDC(NDS)-0833, 2021). A site's number counts its element's sites in the structure's order. The gradients are calculated with harder PAW data than usual, which can change the gradients at elements other than Ir by about a tenth.", "Spin–orbit coupling is left out, which can move the gradients at and beside Ir. In our tests it moved some heavy elements' by next to nothing, and Bi's in Bi₂Se₃ by over half.", "The gradient at Ir is less sure than the known error says. In our repeats of gradients over 0.3 × 10²¹ V/m² that passed our other checks, our DFT code's and VASP's sizes differed by over a quarter at 17 of 48 sites of Ni and 12 of 44 of Ir, against 4% of all others.", "The remaining notes are on the crystal's structure and ground state.", "The ground state's band edges weren't searched for again with spin–orbit coupling, so its gap with that may be too wide. The ground state's two gaps alone don't show whether spin–orbit coupling has inverted the bands.", "The magnetic orders were compared without spin–orbit coupling, which is strong on Ir, and can change which is lowest.", "r²SCAN can choose the wrong magnetic order, or give one to a crystal that really has none."], "caution": "The crystal's structure or ground state is in some doubt; see the notes after the results.", "structure": {"cell": {"a": 9.074, "c": 5.841}, "sites": [["La", "8h", 0.1072, 0.3199, 0], ["Ir", "4e", 0, 0, 0.2658], ["O", "4d", 0, 0.5, 0.25], ["O", "16i", 0.0943, 0.8107, 0.2454]], "relaxed_in": "r²SCAN", "starting_structure": "a calculated one from the Open Quantum Materials Database"}, "values": {"sites": {"La": {"Vzz_1e21_V_per_m2": -5.32, "asymmetry": 0.48, "isotope": "139La", "quadrupole_coupling_size_MHz": 26.5, "highest_NQR_line_MHz": 5.55}, "O1": {"Vzz_1e21_V_per_m2": -0.27, "asymmetry": 0.57, "isotope": "17O", "quadrupole_coupling_size_MHz": 0.167, "highest_NQR_line_MHz": 0.048}, "O2": {"Vzz_1e21_V_per_m2": 6.68, "asymmetry": 0.18, "isotope": "17O", "quadrupole_coupling_size_MHz": 4.14, "highest_NQR_line_MHz": 1.23}}}, "ground_state": {"method": "r²SCAN", "program": "our DFT code", "energy_above_hull_meV_per_atom": 28, "magnetic_order": "antiferromagnetic", "kind_of_order_is_decided_in_this_method": false}, "notes_on_the_results": {"notes": ["By Löwdin's projections, Ir's d orbitals hold 6.97 electrons, and dxy + dx²−y² − (dxz + dyz)/2 − dz² is −0.62, with z along the axis of Vzz. These counts move charge from anions to cations, so they compare only between sites with like neighbours, and to about 0.03 electron. A positive imbalance makes Vzz more positive, but uneven p orbitals, which aren't counted, often outweigh it.", "The gradients are those of the magnetic state, whose order, uneven filling of the orbitals or slight distortion can give a site a gradient or an asymmetry that the structure's symmetry forbids. Where it makes a site's atoms differ, the largest is given. Vzz runs from −5.32 to +4.61 at La and from −4.80 to +6.68 at O2. An NQR line leaves out the hyperfine field of that order, which would split it.", "The remaining notes are on the crystal's structure and ground state.", "The magnetic order is undecided, since the states that were compared may fill their orbitals differently.", "A distortion to a lower symmetry strains the crystal by up to 1.3% and shifts atoms by up to 0.04 Å, which is averaged out in the structure that is given.", "Without a U, the gap in r²SCAN of a compound with moments on an open d shell can be several times too narrow."]}, "run_times": {"this_property": ["Our DFT code, r²SCAN single point with electric field gradients (32 atoms, 180 k-points, spin-polarised, 800 eV cutoff): 22 min on 16 vCPUs (AMD EPYC).", "Our DFT code, r²SCAN single point (32 atoms, 180 k-points, spin-polarised): 6.1 min on 16 vCPUs (AMD EPYC).", "Together these used 7.4 vCPU-hours."]}}